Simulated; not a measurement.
{"formula": "Ca3GeTe4", "space_group": "Pmn2_1", "property": "effective masses", "method": {"name": "r²SCAN+rVV10 without spin–orbit coupling or phonons, as the bare bands' conductivity masses, averaged over each edge's carriers at 300 K", "program": "The DFT code and BoltzTraP2 26.3.1", "known_error": "In our tests against HSE06 with spin–orbit coupling, r²SCAN's mean masses were 8% off for the electrons of 12 semiconductors and 13% off for the holes of nine, which were mostly too light."}, "notes": ["A carrier's mass is the harmonic mean over directions.", "The distance to the next band is the least at one k-point, among the states within 0.1 eV of the edge.", "Spin–orbit coupling on its heavy atoms can change the masses markedly.", "Spin–orbit coupling splits a degenerate valence top, and can make the holes' density-of-states mass lighter.", "Coordinates of k are in the reciprocal axes of the conventional cell.", "The remaining notes are on the crystal's structure and ground state.", "The gap in r²SCAN+rVV10 is typically 20 to 30% too narrow, by our tests.", "With spin–orbit coupling a gap in r²SCAN+rVV10 is usually too narrow, so it needn't be nearer the real one than the gap without."], "values": {"electron_mass_mₑ": 0.31, "electron_masses_by_direction_mₑ": {"along b": 0.21, "along c": 0.21, "along a": 28}, "electron_density_of_states_mass_mₑ": 1.0, "effective_density_of_conduction_states_at_300_K_per_cm3": 2.5e+19, "conduction_bottom_at": "zone-boundary point k = (0, 0.5, 0.5)", "distance_to_the_next_conduction_band_eV": 0.0, "hole_mass_mₑ": 0.75, "hole_masses_by_direction_mₑ": {"along c": 0.55, "along b": 0.61, "along a": 1.9}, "hole_density_of_states_mass_mₑ": 2.0, "effective_density_of_valence_states_at_300_K_per_cm3": 6.9e+19, "valence_top_at": "zone-boundary point k = (0, 0.5, 0.5)", "distance_to_the_next_valence_band_eV": 0.0}, "structure": {"cell": {"a": 12.582, "b": 6.309, "c": 6.31}, "sites": [["Ca", "2a", 0, 0.2454, 0], ["Ca", "4b", 0.25, 0.2491, 0.4967], ["Ge", "2a", 0, 0.7849, 0.5355], ["Te", "2a", 0, 0.2264, 0.5021], ["Te", "2a", 0, 0.7479, 0.977], ["Te", "4b", 0.2441, 0.7497, 0.4975]], "relaxed_in": "r²SCAN+rVV10", "starting_structure": "a calculated one from the Alexandria database"}, "ground_state": {"method": "r²SCAN+rVV10", "program": "dft", "energy_above_hull_meV_per_atom": 38, "magnetic_order": "none"}, "notes_on_the_results": {"notes": ["Two bands meet at the conduction bottom, to within 5 meV.", "Two bands meet at the valence top, to within 5 meV."]}, "run_times": {"this_property": ["r²SCAN+rVV10 single point with band energies, 6 runs (16 atoms, 18 k-points): from 16 s (bands at 27 k-points) to 98 s (bands at 320 k-points) on 16 vCPUs, summing to 5.3 min.", "r²SCAN+rVV10 single point with band energies (16 atoms, 18 k-points, bands at 2 k-points): 14 s on 4 vCPUs (Intel Xeon).", "BoltzTraP2, band interpolation and Boltzmann transport (16 atoms, 10 bands, 659 irreducible k-points): 11 s on 4 vCPUs (AMD EPYC).", "Together these used 86 vCPU-minutes."]}}